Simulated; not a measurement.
{"formula": "C16H9MnO6", "space_group": "P-1", "property": "effective masses", "method": {"name": "r²SCAN+rVV10 without spin–orbit coupling or phonons, as the bare bands' conductivity masses, averaged over each edge's carriers at 300 K", "program": "The DFT code and BoltzTraP2 26.3.1"}, "notes": ["A carrier's mass is the harmonic mean over directions.", "The distance to the next band is the least at one k-point, among the states within 0.1 eV of the edge.", "A density-of-states mass gives the effective density of states at 300 K, and can lie under the conductivity mass where a band isn't parabolic.", "Values are capped at 50 mₑ. A heavier mass is only rough, and the interpolation's noise can make it far too light.", "Coordinates of k are in the reciprocal axes of the conventional cell.", "The remaining notes are on the crystal's structure and ground state.", "In a crystal of molecules, the gap in r²SCAN+rVV10 was typically 35 to 45% narrower than by G₀W₀ in our tests."], "structure": {"cell": {"a": 6.282, "b": 6.741, "c": 17.87, "alpha": 88.43, "beta": 97.85, "gamma": 115.27}, "sites": [["Mn", "2i", 0.03, 0.3174, 0.1393], ["H", "2i", 0.0054, 0.8261, 0.3318], ["H", "2i", 0.0976, 0.3956, 0.4877], ["H", "2i", 0.1706, 0.1584, 0.8554], ["H", "2i", 0.1993, 0.1387, 0.5783], ["H", "2i", 0.326, 0.9427, 0.7682], ["H", "2i", 0.3039, 0.0639, 0.1546], ["H", "2i", 0.3201, 0.1638, 0.3995], ["H", "2i", 0.4455, 0.4128, 0.2467], ["H", "2i", 0.4905, 0.5253, 0.3581], ["C", "2i", 0.0218, 0.4587, 0.3008], ["C", "2i", 0.02, 0.251, 0.0432], ["C", "2i", 0.0619, 1.0116, 0.8211], ["C", "2i", 0.0561, 0.292, 0.2586], ["C", "2i", 0.1442, 0.8987, 0.7759], ["C", "2i", 0.1809, 0.8369, 0.3514], ["C", "2i", 0.1904, 0.1069, 0.1843], ["C", "2i", 0.2133, 0.6129, 0.8826], ["C", "2i", 0.2267, 0.6558, 0.3381], ["C", "2i", 0.233, 0.7596, 0.5499], ["C", "2i", 0.2448, 0.5874, 0.1279], ["C", "2i", 0.2639, 0.2927, 0.2329], ["C", "2i", 0.3558, 0.0247, 0.3883], ["C", "2i", 0.3719, 0.1452, 0.5997], ["C", "2i", 0.4181, 0.9645, 0.588], ["C", "2i", 0.4515, 0.6653, 0.3637], ["O", "2i", 0.017, 0.7489, 0.5396], ["O", "2i", 0.0171, 0.2135, 0.9805], ["O", "2i", 0.1816, 0.5643, 0.6959], ["O", "2i", 0.2817, 0.6121, 0.53], ["O", "2i", 0.3718, 0.568, 0.8952], ["O", "2i", 0.3905, 0.7616, 0.122]], "relaxed_in": "r²SCAN+rVV10", "starting_structure": "a measured one from the Crystallography Open Database"}, "values": {"electron_mass_mₑ": 4.5, "electron_masses_by_direction_mₑ": {"at 8° from [110]": 1.7, "at 13° from [1−10]": 13, "at 2° from the normal to the ab plane": "over 50"}, "electron_density_of_states_mass_mₑ": 6.3, "effective_density_of_conduction_states_at_300_K_per_cm3": 4e+20, "conduction_bottom_at": "near k = (−0.39, 0.44, 0.61)", "distance_to_the_next_conduction_band_eV": 0.0, "hole_mass_mₑ": "over 50", "hole_masses_by_direction_mₑ": {"at 5° from b": 20, "at 9° from the normal to the bc plane": "over 50", "normal to the ab plane": "over 50"}, "hole_density_of_states_mass_mₑ": 19, "effective_density_of_valence_states_at_300_K_per_cm3": 2e+21, "valence_top_at": "zone-boundary point k = (0, 0, 0.5)", "distance_to_the_next_valence_band_eV": 0.0}, "ground_state": {"method": "r²SCAN+rVV10", "program": "dft", "energy_above_hull_meV_per_atom": 278, "magnetic_order": "none"}, "notes_on_the_results": {"notes": ["Electrons, whose edge lies at a point near k = (−0.39, 0.44, 0.61): 1.72 mₑ at 8° from [110], 12.7 at 13° from [1−10] and 110 at 2° from the normal to the ab plane, with a harmonic mean of 4.49. Their density-of-states mass, with all bands and valleys, is 6.31 mₑ. At the edge's own wavevector, the next band lies 0.04 eV higher. Among the states within 0.1 eV of the edge, that vertical distance falls to zero.", "Holes, whose edge lies at the zone-boundary point k = (0, 0, 0.5): 20.4 mₑ at 5° from b, 100 at 9° from the normal to the bc plane and 2300 normal to the ab plane, with a harmonic mean of 51. Their density-of-states mass, with all bands and valleys, is 18.6 mₑ. At the edge's own wavevector, the next band lies 0.03 eV lower. Among the states within 0.1 eV of the edge, that vertical distance falls to zero.", "The remaining notes are on the crystal's structure and ground state.", "Its volume ends 8% smaller than in the measured structure from which it began. The calculation leaves out thermal and zero-point expansion."], "on_the_method": {"known_error": "We have no test on crystals of molecules or on bands as narrow as its electrons' and holes', whose masses depend strongly on the functional, and whose real carriers often hop as small polarons."}}, "run_times": {"this_property": ["r²SCAN+rVV10 single point with band energies, 6 runs (64 atoms, 16 k-points): from 16 s (bands at 43 k-points) to 2.8 min (bands at 320 k-points) on 16 vCPUs, summing to 5.9 min.", "BoltzTraP2, band interpolation and Boltzmann transport (64 atoms, 8 bands, 251 irreducible k-points): 5 s on 4 vCPUs (AMD EPYC).", "Together these used 95 vCPU-minutes."]}}